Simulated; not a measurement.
{"formula": "Sc3FeAg", "space_group": "P2_1/m", "property": "magnetic ground state among collinear orders", "method": {"name": "r²SCAN", "program": "dft", "known_error": "On metals of V to Ni other than oxides and halides in our tests, it told rightly whether a magnet has a net moment or is an antiferromagnet in 82 of 96, made strong magnets' net moments 14% too large on average, and gave moments to 13 of 22 that have no magnetic order. Its competing phases and elements may have used any of our builds. Put on one zero, their energies agreed within 0.13 meV per atom in nine of ten, but about one magnetic run in fifty ended in another state."}, "notes": ["The moments are spins alone, and a site's is that within a sphere whose radius is about 0.4 of its atom's shortest bond.", "A label such as Sc1 counts that element's sites, in the structure's order.", "Moments that are too large can reverse the polarisation's sign, as they do in iron.", "r²SCAN puts the magnetic metals Cr, Fe and Co too low in energy beside many of their compounds, so one that has been made can seem unstable, most of all where that element is among its competing phases.", "In our tests r²SCAN made most magnetic metals' net moments too large, a few by over half. A weak moment can be several times too large, and even a large one may not be real."], "caution": "Some of these results are doubtful; see the notes after them.", "structure": {"cell": {"a": 7.938, "b": 3.377, "c": 8.059, "beta": 109.1}, "sites": [["Sc", "2e", 0.0849, 0.25, 0.3344], ["Sc", "2e", 0.2854, 0.25, 0.9405], ["Sc", "2e", 0.5736, 0.25, 0.6859], ["Fe", "2e", 0.9057, 0.25, 0.9281], ["Ag", "2e", 0.7212, 0.25, 0.3571]], "relaxed_in": "r²SCAN", "starting_structure": "a calculated one from the Alexandria database"}, "values": {"magnetic_order": "ferrimagnetic", "kind_of_order_is_decided_in_this_method": true, "net_moment_μB_per_formula_unit": 0.37, "magnetisation_T": 0.043, "site_moments_μB": {"Sc1": -0.3, "Sc2": -0.28, "Sc3": -0.31, "Fe": 2.24, "Ag": -0.03}, "spin_polarisation_at_fermi_level_percent": -44, "list_of_orders": [{"order": "parallel spins on Fe", "energy_meV_per_magnetic_atom": 0}, {"order": "spins opposed in none of the Fe–Fe pairs at 2.30 Å, none at 7.11 Å and half at 7.71 Å", "energy_meV_per_magnetic_atom": 14.7}, {"order": "spins opposed in none of the Fe–Fe pairs at 2.30 Å, all at 7.11 Å and all at 7.71 Å", "energy_meV_per_magnetic_atom": 20}, {"order": "spins opposed in none of the Fe–Fe pairs at 2.30 Å, all at 7.11 Å and none at 7.71 Å", "energy_meV_per_magnetic_atom": 23}, {"order": "spins opposed in all of the Fe–Fe pairs at 2.30 Å, none at 7.11 Å and all at 7.71 Å", "energy_meV_per_magnetic_atom": 248}]}, "ground_state": {"method": "r²SCAN", "program": "dft", "energy_above_hull_meV_per_atom": 84}, "notes_on_the_results": {"notes": ["By their coarse meshes of k-points, the list's energies can be several meV off.", "The polarisation is averaged over about 0.1 eV, and is negative since it favours the minority spin.", "The sites' moments are largely cancelled by an opposed spin that is spread over the other atoms and between them.", "This is the lowest state found from 17 collinear starts. The list's distances and energies, per Fe, are from rougher runs with fewer k-points, on the structure relaxed from parallel spins. With the two compared states relaxed and with the full k-points, the best other state of short period whose large spins aren't parallel (spins opposed in none of the pairs at 2.30 Å, all at 7.11 Å and all at 7.71 Å) lies 15.3 meV per Fe higher. An order that turns over less often, as with two layers up and two down, or unevenly, as with one spin in four, lies closer to parallel spins, at +12.3 meV per Fe with the full k-points, but isn't counted as the best other state. The list leaves out further states, from +40 up."]}}